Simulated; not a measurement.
{"formula": "Sc6Ru5As", "space_group": "Immm", "property": "orbital make-up of the electronic states", "method": {"name": "r²SCAN, with Löwdin's projections of the states", "program": "our DFT code", "known_error": "In our tests on 61 crystals, our DFT code and VASP agreed within 0.05 eV on a centre and 1 point on a share nine times in ten, but another choice of orbitals often changes a share by 10 to 60% of itself, and typically moves a centre by 0.1 eV, or by 0.3 for an early metal's d and 0.7 for a metal's p."}, "notes": ["Our DFT code projects the states on free atoms' orbitals, made orthogonal by Löwdin's method, and our own script averages over energy, so counts and shares are approximate.", "A shell's centre is the mean energy of the middle 80% of its filled states, over all its element's atoms, and its marks are the means around their 10% and 90% points. Its count includes its share of the bonds, so a formally empty shell has one too.", "Energies are from the Fermi level, and states are counted down to −12 eV, or −17 for Sc 3d, As 4s and As 4p. A shell may have gaps between its marks, so its centre is a mean and needn't be a level. Weight in a distant band can pull a mark far out, and the centre too.", "Densities of states are of both spins, and are converged to about 5%, except beside narrow peaks and in dips. Those at the Fermi level are averaged over about 0.1 eV, so beside a steep edge they take in its tail.", "The rest of the states lies in shells that aren't named, such as most elements' outer s, or in no orbital, as between the atoms. Most metals' empty p shells aren't projected on, so their neighbours' counts and shares take in part of that weight.", "The d shell of Sc is wide enough to take in part of the neighbours' states, so its weight in the filled states and at the Fermi level can be too high."], "values": {"filled_shells": {"Sc 3d": {"electrons_per_atom": 1.8, "centre_eV": -2.12, "lower_mark_eV": -3.9, "upper_mark_eV": -0.7}, "Ru 4d": {"electrons_per_atom": 7.5, "centre_eV": -1.96, "lower_mark_eV": -3.3, "upper_mark_eV": -0.9}, "As 4s": {"electrons_per_atom": 1.6, "centre_eV": -11.86, "lower_mark_eV": -12.0, "upper_mark_eV": -8.0}, "As 4p": {"electrons_per_atom": 3.9, "centre_eV": -4.01, "lower_mark_eV": -5.2, "upper_mark_eV": -1.4}}, "states_at_the_fermi_level_per_eV_per_atom": 0.32, "mean_states_per_eV_per_atom_in_ranges_from_the_fermi_level": {"−1.5 to 0 eV": 0.97, "−0.3 to 0 eV": 0.33, "0 to 0.3 eV": 0.41, "0 to 1.5 eV": 0.44}, "shares_at_the_fermi_level_percent": {"Sc 3d": 38, "Ru 4d": 32, "As 4p": 6, "the rest": 23}, "states_at_the_fermi_level_per_eV_per_atom_of_its_element": {"Sc 3d": 0.24, "Ru 4d": 0.24, "As 4s": 0.013, "As 4p": 0.22}}, "structure": {"cell": {"a": 4.506, "b": 6.546, "c": 13.53}, "sites": [["Sc", "4g", 0, 0.2348, 0], ["Sc", "8l", 0, 0.2574, 0.3293], ["Ru", "2b", 0, 0.5, 0.5], ["Ru", "4i", 0, 0, 0.1674], ["Ru", "4j", 0.5, 0, 0.3361], ["As", "2c", 0.5, 0.5, 0]], "relaxed_in": "r²SCAN", "starting_structure": "a calculated one from the Alexandria database"}, "ground_state": {"method": "r²SCAN", "program": "our DFT code", "energy_above_hull_meV_per_atom": 35, "magnetic_order": "none"}, "notes_on_the_results": {"notes": ["Within 1.5 eV of the Fermi level the density of states, per eV and atom and averaged over about 0.1 eV, is highest (1.60) at the lower end of that range. Within 1.5 eV of the Fermi level it is lowest (0.23) at +1.05 eV."]}, "run_times": {"this_property": ["Our DFT code, r²SCAN single point with density of states (12 atoms, 8×8×8 k-mesh, 15×15×15 k-mesh for the density of states): 53 s on 16 vCPUs (AMD EPYC)."]}}